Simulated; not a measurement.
{"formula": "Sr2RhCu2", "space_group": "Immm", "property": "relaxed structure and formation energy", "method": {"name": "r²SCAN", "program": "dft", "known_error": "On alloys and other crystals with few anions or none in our tests, it missed measured formation enthalpies by 0.05 eV per atom and volumes by 1.5% on average. Its competing phases and elements may have used any of our builds. Put on one zero, their energies agreed within 0.13 meV per atom in nine of ten, but about one magnetic run in fifty ended in another state."}, "notes": ["A learned potential took the relaxation's first steps, and DFT finished it. No distortion of lower symmetry was looked for, except any that an order of spins or orbitals brings, so the crystal may be unstable against one.", "The hull is built from a list of measured and predicted phases of these elements, in the same method. Most of those were relaxed by a learned potential and then loosely by DFT, which in a few left the potential's cell as it was.", "In our tests the cohesive energies of 22 transition metals missed by 0.4 eV per atom on average, and a compound carries its elements' errors in proportion.", "The states at the Fermi level are averaged over about 0.1 eV.", "The formation energy is relative to fcc Sr (ferromagnetic in r²SCAN, unlike the real metal; the moments lower that metal by about 8 meV per Sr atom), fcc Rh and fcc Cu.", "Our list of phases has no other structure of this formula, so none was compared."], "structure": {"cell": {"a": 4.602, "b": 5.068, "c": 9.459}, "sites": [["Sr", "4i", 0, 0, 0.3123], ["Rh", "2b", 0, 0.5, 0.5], ["Cu", "4g", 0, 0.2422, 0]], "relaxed_in": "r²SCAN", "before_relaxation": {"source": "a calculated one from the Alexandria database", "space_group": "Immm", "cell": {"a": 4.647, "b": 5.152, "c": 9.477}, "sites": [["Sr", "4i", 0, 0, 0.3111], ["Rh", "2b", 0, 0.5, 0.5], ["Cu", "4g", 0, 0.2425, 0]]}}, "values": {"formation_energy_eV_per_atom": -0.136, "energy_above_hull_meV_per_atom": 47, "cohesive_energy_eV_per_atom": 3.5, "band_gap_eV": 0.0, "states_at_fermi_level_per_eV_per_atom": 0.42, "unenhanced_sommerfeld_coefficient_mJ_per_K2_per_mol_of_atoms": 1.0, "density_g_per_cm3": 6.1, "volume_Å3_per_atom": 22.06, "magnetic_order": "none", "dimensions_of_bonding": 3, "is_polar": false, "nearest_neighbours_Å": {"Cu–Cu": 2.45, "Rh–Cu": 2.61, "Sr–Rh": 3.09}, "neighbours": {"Sr": "4 Rh (2 at 3.09 and 2 at 3.74 Å), 6 Cu (4 at 3.19 and 2 at 3.20 Å) and 5 Sr (1 at 3.55 and 4 at 3.62 Å)", "Rh": "4 Cu at 2.61 Å and 8 Sr (4 at 3.09 and 4 at 3.74 Å) [distorted icosahedron]", "Cu": "2 Cu at 2.45 and 2.61 Å, 2 Rh at 2.61 Å and 6 Sr (4 at 3.19 and 2 at 3.20 Å)"}, "lowest_mixture_of_other_formulas": [{"formula": "Sr2RhCu", "space_group": "R3m", "share_of_atoms": 0.667, "formation_energy_eV_per_atom": -0.218, "structure_is_from": "OQMD"}, {"formula": "SrRhCu4", "space_group": "Cmmm", "share_of_atoms": 0.2, "formation_energy_eV_per_atom": -0.145, "structure_is_from": "our own calculations"}, {"formula": "SrCu3", "space_group": "R-3m", "share_of_atoms": 0.133, "formation_energy_eV_per_atom": -0.062, "structure_is_from": "OQMD"}], "energy_above_that_mixture_meV_per_atom": 47}, "notes_on_the_results": {"notes": ["The relaxed crystal is itself among the listed phases, one from Alexandria.", "No lower state came from starting with parallel or opposed spins."]}, "run_times": {"relaxation_and_ground_state": ["The learned potential PET-MAD, first guess at the structure, which DFT may not use (5 atoms): 18 s on 4 vCPUs (Intel Xeon).", "r²SCAN single point, 12 runs: from 5 s (5 atoms, 75 k-points, spin-polarised) to 60 s (10 atoms, 192 k-points, spin-polarised, light settings) on 4 vCPUs, summing to 4.0 min.", "r²SCAN relaxation (5 atoms, 360 k-points, 5 steps): 15 s on 4 vCPUs (Intel Xeon 6975P-C).", "r²SCAN single point with band energies (5 atoms, 432 k-points, bands at 326 k-points): 33 s on 4 vCPUs (Intel Xeon Platinum 8259CL).", "Together these used 20 vCPU-minutes."]}}